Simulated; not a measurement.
{"formula": "Cd2Ge2As3P", "space_group": "C2", "property": "Bader charges", "method": {"name": "r²SCAN+rVV10, with Bader's analysis of the density", "program": "our DFT code", "known_error": "In our tests on over 100 crystals, our DFT code's and VASP's mean charges of an element differed by 0.01 e in the median, and by about 0.3 e at most, in perchlorates, where our DFT code's match a calculation with all the electrons."}, "notes": ["A Bader charge is not an oxidation state: in a salt it's usually smaller, and in an alloy it also counts how the atoms share the space.", "Our own script averages the atoms' charges, and gives any maximum of the density on a bond between two like atoms of a non-metal or metalloid to those atoms."], "caution": "The crystal's structure or ground state is in some doubt; see the notes after the results.", "structure": {"cell": {"a": 12.543, "b": 5.92, "c": 5.877, "beta": 117.45}, "sites": [["Cd", "4c", 0.1205, 0, 0.8615], ["Ge", "4c", 0.1236, 0.5127, 0.3783], ["As", "2a", 0, 0.2883, 0], ["As", "4c", 0.2503, 0.2605, 0.7241], ["P", "2b", 0, 0.7231, 0.5]], "relaxed_in": "r²SCAN+rVV10", "starting_structure": "a calculated one from the Open Quantum Materials Database"}, "values": {"mean_charges_e": {"Cd": 0.57, "Ge": 0.6, "As": -0.55, "P": -0.7}, "mean_basin_volumes_Å3": {"Cd": 22.4, "Ge": 18.7, "As": 28.4, "P": 26.2}}, "ground_state": {"method": "r²SCAN+rVV10", "program": "our DFT code", "energy_above_hull_meV_per_atom": 2, "magnetic_order": "none"}, "notes_on_the_results": {"notes": ["The remaining notes are on the crystal's structure and ground state.", "In r²SCAN+rVV10, a gap as narrow as this crystal's is often half the real one, or less."]}, "run_times": {"this_property": ["Our DFT code, r²SCAN+rVV10 single point with Bader charges (8 atoms, 200 k-points): 45 s on 4 vCPUs (Intel Xeon)."]}}